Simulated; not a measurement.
{"material": "amorphous SiO₂/largely crystalline HfO₂ with an oxide layer of 75% Sc and 25% Zr", "family": "dipole layers between amorphous silica and largely crystalline hafnia", "design": {"dopant": "Sc", "codopant": "Zr", "share": 25}, "added_cations_1e14_per_cm2": {"Sc": 5.44, "Zr": 1.81}, "method": "Learned potentials made this structure. NEP89 quenched the two films, and PET-MAD relaxed them, and then, with every mass set to 25 u, melted the middle of the stack at 5000 K, held it at 3200 K for 4.5 ps, cooled it to 1400 K in 9 ps and then to 100 K, and relaxed it. r²SCAN at 500 eV (PAW, Γ point, dipole correction) then relaxed it for up to 12 steps, towards 0.12 eV/Å. Atoms tagged 0 stayed where the potentials put them, and those tagged 2 moved as one body. The undoped stacks' and crystalline oxides' values were calculated beforehand in the DFT code, with the same PAW files. A threshold shift is the vacuum step of a blank, which is the same stack with a layer of HfO₂, less this stack's.", "check_against_measurements": "This method missed its check: for six elements, differences between mean shifts were 0.32 V off, where 0.25 was allowed and predicting no change gives 0.44. That supports a large change's direction, and not its size. The other quantities are unchecked. Measured with Sc alone, in other stacks: −0.05 V for a whole film of its oxide, with fixed charge taken out (Adachi et al., ECS Transactions 11(4), 157, 2007). No measured shift was compared for Zr.", "limits": "There is no silicon channel, gate metal or fixed charge, and the layer was put at the interface by hand. The potentials have no explicit long-range electrostatics. PET-MAD's energies favour large dipoles more than r²SCAN's do, so it probably exaggerates differences between layers. The slab's free faces can set its gap. The melt's height is fixed by an assumed volume for each oxide, which the added thickness mostly repeats.", "note": "This is one small glass. Its step scatters from glass to glass by 0.6 to 1.2 V, depending on the layer, so only the mean of many is a prediction. A state's shares are as the DFT code divides it among the atoms, and another division would give other shares.", "zero_of_the_shifts": "The blank only adds HfO₂ to HfO₂, which should shift nothing, yet its vacuum step lies 0.26 ± 0.05 V from that of the stack with no layer, for an unknown cause. So the zero of these shifts is unsure by about that much, and those from the blank were mostly more negative than the measured ones. This layer's mean shift is negative from the blank and positive from the stack with no layer, so the calculation doesn't show which way it moves a threshold.", "threshold_shift_of_all_cells_V": {"mean": -0.124, "standard_error": 0.065, "cells": 127, "mean_from_the_stack_with_no_layer": 0.14}, "r2SCAN": {"vacuum_step_hafnia_less_silica_eV": -1.041, "slab_gap_eV": 4.251, "highest_filled_state_shares": {"O": 0.94, "Si": 0.02, "Hf": 0.02, "Sc": 0.01, "Zr": 0.01}, "lowest_empty_state_shares": {"O": 0.33, "Si": 0.01, "Hf": 0.12, "Sc": 0.26, "Zr": 0.28}, "threshold_shift_V": -0.341, "largest_force_left_eV_per_angstrom": 0.09, "dopants": {"Sc": {"effective_coordination_number": 5.13, "oxygen_bond_angstrom": 2.112, "share_of_its_oxygens_on_Si": 0.21, "share_of_its_oxygens_on_Hf": 0.71}, "Zr": {"effective_coordination_number": 5.0, "oxygen_bond_angstrom": 2.076, "share_of_its_oxygens_on_Si": 0.1, "share_of_its_oxygens_on_Hf": 0.7}}, "Si_O_Si_bridges": 45, "oxygens_on_one_Si": 6, "O_O_bonds": 0}, "structure_from_the_learned_potentials": {"cell_angstrom": [10.5, 10.5, 29.0], "elements": "O O O O O O O O Si O Si O O O Si O Si O O Si O Si O O Si Si Si O O O Si O O O Si O Si O O O Si O O O O O O O O Si Si Si Si O Si O O O O Si O O Si O Si O Si O O O Si Si Hf O O Hf Hf O O O O Hf O O O O O Hf O Hf O O O O Hf O O Hf O Hf O Hf O O O O O O Hf O O O O Hf Hf Hf O Hf O O Hf O O O Hf O Hf O O O Hf Hf O O Hf O Hf O O O Hf O Hf O O O O O Sc O Sc Zr O Zr Sc O Sc O Sc O O O O O Sc", "tags": "001010101101101100101000000111100101010101101000101000101111001110101011212122221212212111121121211212122211222212112122112122122122112111121211111111111111111111111", "positions_angstrom": [[5.346, 7.885, 5.613], [6.791, 5.822, 6.014], [3.434, 8.944, 14.487], [0.037, 2.566, 6.829], [6.426, 6.483, 12.102], [3.437, 4.273, 8.248], [8.628, 5.076, 12.56], [1.665, 0.792, 5.861], [2.973, 9.186, 10.662], [6.22, 0.543, 10.27], [1.586, 2.216, 6.623], [7.394, 5.004, 10.168], [10.073, 7.796, 10.864], [2.336, 8.826, 7.359], [7.685, 0.685, 9.648], [2.092, 3.464, 10.409], [7.77, 0.373, 6.462], [4.191, 5.452, 5.989], [10.391, 3.056, 11.884], [1.474, 7.513, 7.836], [5.136, 1.729, 12.335], [8.383, 5.905, 6.283], [7.542, 0.557, 8.057], [5.347, 9.317, 7.809], [9.937, 8.491, 6.073], [5.214, 8.133, 8.924], [2.143, 9.734, 5.998], [1.832, 3.524, 13.322], [5.444, 8.639, 12.754], [3.795, 8.237, 9.676], [9.231, 9.119, 11.21], [5.153, 6.782, 8.009], [8.458, 3.424, 8.148], [0.173, 1.558, 9.841], [2.932, 2.97, 9.063], [3.936, 10.328, 11.18], [5.375, 6.476, 6.412], [7.979, 8.687, 12.115], [8.534, 5.994, 7.908], [2.172, 8.176, 11.729], [9.028, 3.075, 6.65], [10.284, 10.199, 11.847], [9.865, 4.312, 9.82], [8.937, 9.77, 6.162], [1.096, 5.9, 11.951], [9.098, 7.178, 5.536], [3.725, 9.862, 5.557], [1.899, 6.135, 7.056], [8.648, 9.916, 9.939], [8.52, 4.809, 9.018], [6.523, 8.063, 11.729], [2.922, 4.879, 6.817], [5.168, 9.394, 6.181], [10.449, 7.977, 7.527], [0.836, 0.476, 10.87], [0.84, 8.941, 5.294], [6.323, 8.166, 10.099], [8.272, 2.059, 10.367], [1.693, 9.94, 9.976], [9.728, 2.781, 10.4], [6.382, 10.398, 5.748], [2.355, 1.893, 8.009], [1.05, 7.125, 10.945], [4.172, 2.149, 9.797], [5.7, 2.796, 13.422], [8.192, 1.866, 5.954], [4.848, 1.133, 10.882], [2.261, 3.598, 6.025], [1.527, 7.043, 9.398], [8.988, 4.465, 5.798], [1.564, 2.911, 11.869], [7.214, 5.09, 11.824], [4.02, 2.44, 23.281], [9.617, 2.375, 16.792], [2.731, 4.193, 23.651], [5.802, 4.228, 18.164], [1.354, 4.192, 22.181], [0.232, 9.442, 21.884], [8.012, 5.935, 21.69], [8.007, 9.437, 21.69], [1.906, 4.276, 16.021], [4.017, 9.44, 23.282], [4.477, 3.099, 14.427], [5.485, 5.941, 21.883], [5.171, 7.69, 23.702], [4.413, 2.75, 18.504], [2.758, 9.44, 21.698], [5.341, 0.741, 18.213], [9.496, 5.992, 17.428], [8.928, 6.761, 15.565], [4.05, 7.637, 19.734], [7.976, 7.689, 23.642], [1.754, 0.94, 15.834], [6.514, 4.346, 16.322], [1.354, 7.693, 22.183], [6.815, 4.02, 19.94], [2.726, 0.69, 23.653], [2.999, 6.0, 16.429], [1.523, 7.721, 19.998], [4.022, 5.94, 23.279], [4.723, 7.309, 16.458], [6.606, 4.191, 22.176], [4.442, 0.793, 16.43], [10.417, 7.693, 23.706], [5.173, 4.19, 23.704], [2.728, 7.693, 23.654], [3.474, 6.266, 14.376], [4.011, 0.623, 19.726], [9.265, 9.44, 23.274], [2.762, 5.944, 21.698], [0.235, 2.442, 21.885], [5.481, 9.442, 21.886], [1.998, 4.2, 20.127], [9.267, 2.441, 23.274], [0.083, 4.183, 17.312], [7.878, 3.068, 15.858], [5.168, 0.691, 23.706], [2.719, 2.338, 19.595], [7.975, 0.693, 23.639], [10.415, 0.691, 23.703], [2.751, 9.459, 19.575], [9.316, 7.938, 19.249], [7.978, 4.193, 23.652], [6.832, 7.815, 20.074], [6.598, 0.692, 22.174], [8.009, 2.449, 21.691], [8.069, 9.481, 19.562], [0.238, 5.943, 21.89], [10.42, 4.189, 23.705], [1.534, 0.673, 20.054], [1.352, 0.692, 22.181], [9.267, 5.939, 23.277], [1.48, 9.624, 17.892], [1.499, 5.918, 17.989], [6.601, 7.692, 22.173], [6.833, 0.761, 20.042], [2.701, 6.055, 19.635], [1.902, 7.638, 16.099], [9.352, 4.476, 15.364], [2.76, 2.438, 21.699], [5.514, 7.763, 18.365], [5.482, 2.442, 21.885], [8.201, 2.376, 19.51], [9.371, 3.994, 19.039], [6.193, 4.019, 12.456], [4.078, 9.376, 17.976], [7.074, 7.164, 14.938], [9.61, 8.379, 16.386], [1.963, 7.535, 13.99], [4.078, 5.442, 18.179], [0.384, 0.946, 17.636], [5.172, 7.509, 14.435], [1.326, 2.6, 18.141], [2.991, 9.882, 16.22], [8.333, 6.087, 19.397], [6.729, 6.114, 18.237], [10.399, 4.912, 13.298], [9.274, 0.643, 19.026], [2.681, 2.688, 15.039], [6.643, 9.499, 18.085], [7.026, 2.303, 14.266], [1.821, 1.304, 11.867], [0.022, 6.702, 14.269], [6.992, 2.281, 17.806], [0.306, 7.757, 17.814]]}, "structure_after_r2SCAN": {"cell_angstrom": [10.5, 10.5, 29.0], "elements": "O O O O O O O O Si O Si O O O Si O Si O O Si O Si O O Si Si Si O O O Si O O O Si O Si O O O Si O O O O O O O O Si Si Si Si O Si O O O O Si O O Si O Si O Si O O O Si Si Hf O O Hf Hf O O O O Hf O O O O O Hf O Hf O O O O Hf O O Hf O Hf O Hf O O O O O O Hf O O O O Hf Hf Hf O Hf O O Hf O O O Hf O Hf O O O Hf Hf O O Hf O Hf O O O Hf O Hf O O O O O Sc O Sc Zr O Zr Sc O Sc O Sc O O O O O Sc", "tags": "001010101101101100101000000111100101010101101000101000101111001110101011212122221212212111121121211212122211222212112122112122122122112111121211111111111111111111111", "positions_angstrom": [[5.346, 7.885, 5.613], [6.791, 5.822, 6.014], [3.448, 9.268, 14.181], [0.037, 2.566, 6.829], [6.378, 6.572, 12.074], [3.437, 4.273, 8.248], [8.598, 5.181, 12.517], [1.665, 0.792, 5.861], [2.964, 9.256, 10.594], [6.214, 0.577, 10.296], [1.586, 2.216, 6.623], [7.384, 5.099, 10.12], [10.098, 7.807, 10.721], [2.336, 8.826, 7.359], [7.67, 0.717, 9.648], [2.066, 3.459, 10.38], [7.77, 0.373, 6.462], [4.191, 5.452, 5.989], [10.378, 3.083, 11.892], [1.474, 7.513, 7.836], [5.049, 1.797, 12.352], [8.383, 5.905, 6.283], [7.542, 0.557, 8.057], [5.347, 9.317, 7.809], [9.937, 8.491, 6.073], [5.214, 8.133, 8.924], [2.143, 9.734, 5.998], [1.861, 3.595, 13.274], [5.509, 8.87, 12.501], [3.829, 8.256, 9.708], [9.279, 9.122, 11.141], [5.153, 6.782, 8.009], [8.458, 3.424, 8.148], [0.137, 1.583, 9.826], [2.932, 2.97, 9.063], [3.888, 10.405, 11.139], [5.375, 6.476, 6.412], [8.068, 8.636, 12.064], [8.534, 5.994, 7.908], [2.132, 8.249, 11.636], [9.028, 3.075, 6.65], [10.34, 10.168, 11.803], [9.85, 4.327, 9.83], [8.937, 9.77, 6.162], [1.131, 5.886, 11.809], [9.098, 7.178, 5.536], [3.725, 9.862, 5.557], [1.899, 6.135, 7.056], [8.648, 9.959, 9.931], [8.52, 4.809, 9.018], [6.594, 8.124, 11.616], [2.922, 4.879, 6.817], [5.168, 9.394, 6.181], [10.449, 7.977, 7.527], [0.844, 0.51, 10.827], [0.84, 8.941, 5.294], [6.415, 8.166, 9.995], [8.251, 2.09, 10.372], [1.697, 10.004, 9.886], [9.713, 2.8, 10.417], [6.382, 10.398, 5.748], [2.355, 1.893, 8.009], [1.062, 7.139, 10.867], [4.196, 2.19, 9.781], [5.669, 2.954, 13.313], [8.192, 1.866, 5.954], [4.837, 1.183, 10.889], [2.261, 3.598, 6.025], [1.603, 7.04, 9.363], [8.988, 4.465, 5.798], [1.557, 2.944, 11.861], [7.197, 5.186, 11.759], [4.111, 2.904, 22.889], [9.636, 2.751, 16.638], [2.822, 4.658, 23.259], [5.887, 4.686, 17.774], [1.446, 4.656, 21.789], [0.324, 9.907, 21.492], [8.103, 6.4, 21.298], [8.098, 9.902, 21.298], [1.92, 4.666, 15.739], [4.108, 9.904, 22.889], [4.512, 3.469, 14.291], [5.577, 6.406, 21.491], [5.262, 8.155, 23.31], [4.514, 3.187, 18.139], [2.85, 9.905, 21.306], [5.342, 1.209, 17.79], [9.518, 6.408, 17.123], [8.931, 7.142, 15.267], [4.109, 8.087, 19.3], [8.068, 8.153, 23.25], [1.62, 1.206, 15.515], [6.686, 4.785, 15.957], [1.445, 8.158, 21.791], [6.889, 4.479, 19.54], [2.817, 1.155, 23.26], [2.995, 6.354, 16.141], [1.596, 8.169, 19.63], [4.114, 6.404, 22.887], [4.706, 7.658, 16.179], [6.697, 4.656, 21.784], [4.19, 1.376, 16.101], [10.508, 8.157, 23.314], [5.264, 4.655, 23.311], [2.82, 8.158, 23.262], [3.445, 6.582, 14.122], [4.089, 1.057, 19.339], [9.356, 9.904, 22.882], [2.854, 6.408, 21.305], [0.326, 2.907, 21.493], [5.572, 9.907, 21.494], [2.054, 4.639, 19.742], [9.358, 2.906, 22.882], [0.14, 4.591, 17.014], [7.949, 3.384, 15.584], [5.26, 1.156, 23.313], [2.817, 2.794, 19.215], [8.066, 1.158, 23.246], [10.507, 1.156, 23.31], [2.832, 9.889, 19.191], [9.354, 8.392, 18.897], [8.069, 4.658, 23.259], [6.878, 8.288, 19.683], [6.69, 1.157, 21.781], [8.1, 2.914, 21.298], [8.111, 9.952, 19.184], [0.329, 6.408, 21.498], [10.511, 4.654, 23.312], [1.615, 1.135, 19.638], [1.443, 1.156, 21.789], [9.358, 6.404, 22.884], [1.516, 9.997, 17.572], [1.506, 6.33, 17.68], [6.692, 8.156, 21.78], [6.888, 1.225, 19.658], [2.762, 6.494, 19.27], [1.907, 8.034, 15.833], [9.481, 4.78, 15.149], [2.852, 2.903, 21.307], [5.597, 8.252, 17.971], [5.574, 2.907, 21.493], [8.278, 2.813, 19.13], [9.471, 4.433, 18.771], [6.176, 4.061, 12.24], [4.156, 9.846, 17.551], [7.067, 7.59, 14.718], [9.619, 8.764, 16.025], [1.933, 7.856, 13.772], [4.098, 5.774, 17.844], [0.459, 1.339, 17.385], [5.166, 7.792, 14.173], [1.487, 3.005, 17.716], [2.922, 10.223, 15.874], [8.378, 6.543, 19.044], [6.761, 6.573, 17.868], [10.433, 5.061, 13.219], [9.345, 1.062, 18.74], [2.793, 2.919, 15.047], [6.703, 9.989, 17.676], [7.005, 2.466, 14.137], [1.798, 1.334, 11.847], [0.026, 6.991, 13.984], [7.032, 2.701, 17.428], [0.332, 8.157, 17.476]]}, "run_times": ["melt and quench of 2 cells with the learned potential PET-MAD, 64 runs (165 atoms): 1,986 to 4,777 s each on 4 vCPUs (AMD EPYC, Intel Xeon).", "r²SCAN relaxation, 128 runs (165 atoms): 116 to 967 s each on 16 vCPUs (AMD EPYC, Intel Xeon).", "HSE06 single point, 4 runs (165 atoms): 430 to 681 s each on 16 vCPUs (AMD EPYC)."]}